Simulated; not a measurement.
{"formula": "Ca2InN", "space_group": "Cmcm", "property": "surface energy and work function", "of": {"face": "(0 1 0)", "terminations": ["In, with In at 1.55 Å beneath it as cut", "Ca, with N at 1.58 Å beneath it as cut"]}, "method": {"name": "r²SCAN on a slab", "program": "dft", "known_error": "In our r²SCAN tests, work functions were 0.2 eV too low on average and up to 0.7 (37 faces of 16 crystals), and five elements' mean surface energies within 21% of measurement; compounds' are untested."}, "notes": ["The surface stress is rough: in our test on one face of a metal, it went from 0.8 to 1.9 N/m with the mesh and the thickness.", "The cut breaks 40.4 Ca–In (3.48 to 3.68 Å) bonds per nm², for the two new faces together.", "The slab's two sides differ, so its energy and stress are their means, and any pair of numbers is in the order of the terminations.", "The slab is bare and stoichiometric. A learned potential (PET-OMat) chose its cut and starting positions, from which r²SCAN relaxed it, with its middle held. A reconstruction may have been missed, and no other thickness was tried."], "values": {"mean_surface_energy_J_per_m2": 0.95, "work_function_eV": [4.25, 3.04], "mean_tensile_surface_stress_averaged_over_directions_N_per_m": 0.1, "outer_atoms_move_out_from_slab_middle_A": [{"In": 0.02}, {"Ca": -0.02}]}, "structure": {"cell": {"a": 3.484, "b": 20.298, "c": 4.972}, "sites": [["Ca", "4c", 0, 0.1217, 0.25], ["Ca", "4c", 0, 0.281, 0.25], ["In", "4c", 0, 0.4617, 0.25], ["N", "4c", 0, 0.6995, 0.25]], "relaxed_in": "r²SCAN", "starting_structure": "a measured one from the Crystallography Open Database", "slab": {"atoms": 16, "thickness_A": 20.3, "surface_cell": {"a": 3.48, "b": 4.97, "gamma": 90.0}}}, "ground_state": {"method": "r²SCAN", "program": "dft", "energy_above_hull_meV_per_atom": 0, "magnetic_order": "none"}, "notes_on_the_results": {"notes": ["Another cut of this face gives 1.03 J/m², as the mean of its two sides."]}, "run_times": {"this_property": ["The learned potential PET-OMat, first guess at the structure, which DFT may not use (8 atoms): 12 s on 4 vCPUs (Intel Xeon).", "The learned potential PET-OMat, screening and relaxations of candidate slabs, 4 runs (at most 112 atoms): from 33 s (1 face) to 3.3 min (14 faces) on 16 vCPUs (AMD EPYC), summing to 5.1 min.", "r²SCAN relaxation in a fixed cell, 5 runs (cell with vacuum): from 21 s (16 atoms, 88 k-points, 4 steps) to 74 s (32 atoms, 44 k-points, 5 steps) on 16 vCPUs (AMD EPYC), summing to 3.9 min.", "r²SCAN single point, 9 runs: from 19 s (8 atoms, 1,344 k-points) to 89 s (32 atoms, 96 k-points, cell with vacuum) on 16 vCPUs (AMD EPYC), summing to 5.9 min.", "Together these used 4.0 vCPU-hours.", "These runs were for 5 cuts of its faces together."]}}